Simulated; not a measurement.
{"formula": "Ba2P2Se6", "space_group": "P2_1/c", "property": "doping limits", "method": {"name": "r²SCAN+rVV10 supercells of the charged native defects, at one k-point, corrected for their size, and set against HSE06's band edges", "program": "VASP 6.6.1, with our DFT code for the band edges and the permittivity, and pydefect 0.10.1 for the correction", "known_error": "Where two crystals' limits differed by 0.75 eV or more, the one with the lower value had reached the higher measured carrier density in 26 of 26 p-type pairs, mostly against three oxides, and 36 of 47 n-type ones, and in wide gaps the limits can be too hopeful by 0.7 eV or more."}, "notes": ["The limits are from vacancies of Ba, P and Se; the vacancy of a whole P₂Se₆ group; interstitial Ba, P and Se; the antisites Ba on P, Ba on Se, P on Ba, P on Se, Se on Ba and Se on P. Net charges are in brackets, with any spin. The elements' usual charges are no guide here, so each is taken with its electrons paired at growing charges of both signs, up to one that is too great for it, and beyond 4 only as far as its ions' full charges lead. One that involves only Ba keeps its usual charge, though. Unpaired electrons are tried where one of those states has a level for them. A listed state needn't be the defect's stable one anywhere in the gap, and at a high charge may include carriers that the host traps beside it. A defect that rebuilds its bonds in a way that wasn't calculated may cost less, which would make a limit too hopeful. No group was calculated as an interstitial. The supercell has 60 atoms, and its images lie 10.6 Å apart. There, at one mean-value k-point, away from Γ, VASP relaxed 202 defect structures with PBEsol, and then, with r²SCAN+rVV10, each defect's best at each charge that it held. A relaxation stops, often at its first step in the second functional, once it is predicted to gain under 4 meV more in the first or 8 meV in the second, and that gain is counted. One that runs out of steps may have up to 50 meV left. The size correction (after Kumagai and Oba) uses a static permittivity of 8.8 to 10.3 by axis.", "A limit is the Fermi level at which the first of these native defects costs nothing, and says nothing of whether a dopant dissolves or is shallow.", "The remaining notes are on the crystal's structure and ground state.", "The gap in r²SCAN+rVV10 is typically 20 to 30% too narrow, by our tests."], "caution": "Some of these results are doubtful; see the notes after them.", "structure": {"cell": {"a": 7.045, "b": 7.857, "c": 12.437, "beta": 123.68}, "sites": [["Ba", "4e", 0.2099, 0.0921, 0.2499], ["P", "4e", 0.1049, 0.6117, 0.0598], ["Se", "4e", 0.1455, 0.2022, 0.9633], ["Se", "4e", 0.2839, 0.7063, 0.9734], ["Se", "4e", 0.3257, 0.5175, 0.2571]], "relaxed_in": "r²SCAN+rVV10", "starting_structure": "a measured one from the Crystallography Open Database"}, "values": {"host_band_gap_eV": 3.13, "p_type_limit_above_valence_band_eV": -0.16, "n_type_limit_below_conduction_band_eV": 0.53, "growth_for_these_limits": "the best for each doping"}, "ground_state": {"method": "r²SCAN+rVV10", "program": "our DFT code", "energy_above_hull_meV_per_atom": 0, "magnetic_order": "none"}, "notes_on_the_results": {"notes": ["Aligned by the mean electrostatic potential, HSE06's valence-band top lies 0.33 eV below r²SCAN+rVV10's, and its conduction-band bottom 0.26 eV above r²SCAN+rVV10's, whose gap is 2.54 eV with the supercell's settings. The chemical potentials are bounded by the crystal's competing phases, calculated in our DFT code with r²SCAN+rVV10 at 0 K. Any lower form of its own formula is ignored.", "p-type limit: −0.16 eV, counted from the valence-band top into the gap, and so inside the band. Only with the Fermi level there would the Se vacancy (2+), interstitial P (3+) and interstitial Se (2+) cost nothing. In a gap this wide, the error in that edge leaves it open whether p-type doping is hindered. This is in the growth that favours p-type doping most, with chemical potentials, counted from the elements at 0 K, of −4.85 eV for Ba, −0.19 eV for P and −0.34 eV for Se.", "In that growth, with the Fermi level at the valence-band top, the formation energies, in the order in which the donors would pin it, are 0.33 eV for the Se vacancy (2+), 0.49 eV for interstitial P (3+), 0.33 eV for interstitial Se (2+), 0.66 eV for interstitial P (2+, spin 1/2), 1.43 eV for Ba on Se (4+), 1.09 eV for Ba on Se (3+, spin 1/2), 1.24 eV for P on Se (3+), 1.70 eV for the P₂Se₆ vacancy (4+), 0.86 eV for Ba on Se (2+), 1.81 eV for interstitial Se (4+), 1.44 eV for interstitial Se (3+, spin 1/2), 0.97 eV for P on Se (2+, spin 1/2), 1.16 eV for interstitial Ba (2+), 1.40 eV for Se on P (2+, spin 1/2), 0.73 eV for the P vacancy (+), 2.35 eV for Ba on P (3+), 0.89 eV for interstitial Se (+, spin 1/2), 0.92 eV for the Se vacancy (+, spin 1/2), 2.05 eV for Se on Ba (2+), 1.14 eV for interstitial P (+), 1.15 eV for Se on P (+), 1.26 eV for P on Se (+), 3.80 eV for the P₂Se₆ vacancy (3+, spin 1/2), 1.37 eV for P on Ba (+), 3.40 eV for Ba on P (2+, spin 1/2), 2.08 eV for Se on Ba (+, spin 1/2), 4.70 eV for the P₂Se₆ vacancy (2+) and 4.22 eV for Ba on P (+). Where a defect costs more at a greater charge, by these energies it never takes that charge with the Fermi level in the gap. Around the Se vacancy (2+), its nearest P (at first 2.18 Å away) moves about 0.9 Å outwards, and one P and one Se have formed a bond of 2.37 Å.", "n-type limit: 0.53 eV, counted from the conduction-band bottom into the gap. With the Fermi level there, the Ba vacancy (2−) costs nothing. This is in the growth that favours n-type doping most, with chemical potentials, counted from the elements at 0 K, of −4.15 eV for Ba, 0.00 eV for P and −0.64 eV for Se, in equilibrium with elemental P and solid BaSe from the Materials Project.", "In that growth, with the Fermi level at the conduction-band bottom, the formation energies, in the order in which the acceptors would pin it, are −1.07 eV for the Ba vacancy (2−), −0.45 eV for P on Se (−), 0.07 eV for the P vacancy (4−, spin 1/2), 0.20 eV for the P vacancy (3−), 0.61 eV for interstitial P (3−), 0.84 eV for interstitial Se (4−), 0.66 eV for P on Ba (3−), 0.91 eV for P on Ba (4−, spin 1/2), 1.18 eV for Se on P (5−), 0.96 eV for Se on Ba (4−), 0.81 eV for Se on P (3−), 0.60 eV for interstitial Se (2−), 1.22 eV for Se on P (4−, spin 1/2), 0.33 eV for interstitial P (−), 1.01 eV for interstitial Se (3−, spin 1/2), 1.07 eV for Se on Ba (3−, spin 1/2), 0.72 eV for interstitial P (2−, spin 1/2), 0.94 eV for Se on Ba (2−), 1.03 eV for the P vacancy (2−, spin 1/2), 2.10 eV for Ba on Se (4−), 1.10 eV for Se on P (2−, spin 1/2), 1.25 eV for P on Ba (2−, spin 1/2), 2.35 eV for Ba on P (3−), 2.39 eV for Ba on Se (3−, spin 1/2), 2.38 eV for Ba on Se (2−), 1.48 eV for the Ba vacancy (−, spin 1/2), 1.49 eV for the P vacancy (−), 3.06 eV for Ba on P (2−, spin 1/2), 1.63 eV for interstitial Se (−, spin 1/2), 1.67 eV for Se on P (−), 1.87 eV for Se on Ba (−, spin 1/2), 1.88 eV for P on Ba (−) and 3.88 eV for Ba on P (−). Where a defect costs more at a greater charge, by these energies it never takes that charge with the Fermi level in the gap. For the P vacancy (5−), the P₂Se₆ vacancy (2−), the P₂Se₆ vacancy (4−) and a lower form of Ba on Se (4−) there is only a rough estimate from PBEsol, by which each would pin the Fermi level later. Around the Ba vacancy (2−), its 9 nearest Se (at first 3.35 to 3.77 Å away) move by under 0.05 Å on average, and its 3 nearest P (at first 3.96 to 4.04 Å away) move by under 0.05 Å on average.", "HSE06 often falls short in a gap this wide. DD-RSH-CAM, a hybrid whose exact exchange follows the crystal's screening in r²SCAN, puts the band edges 3.6 eV apart, by our DFT code and without spin–orbit coupling. With its edges in place of HSE06's, the same defects would give an n-type limit of 0.80 eV. In our tests on four oxides and nitrides, published n-type limits lay within about 0.2 eV of DD-RSH-CAM's, and three p-type ones between the two hybrids'.", "The P vacancy (3+), the P vacancy (2+), the Se vacancy (4+), the Se vacancy (3+), interstitial P (5+), interstitial P (4+), P on Ba (3+), P on Ba (2+), P on Se (5+), P on Se (4+), Se on Ba (4+), Se on Ba (3+) and Se on P (3+) are left out, since each doesn't hold that charge here, and takes electrons from the valence band or from distant atoms. The Se vacancy (2−), the Se vacancy (−), Ba on Se (−), P on Se (3−), P on Se (2−) and Se on P (7−) are left out, since each doesn't hold that charge here, and gives electrons to the conduction band or to distant atoms. Whether a defect holds a charge was tested only in PBEsol or r²SCAN, so a state that is left out might be held with the Fermi level between r²SCAN's band edge and HSE06's. The p-type limit lies beyond r²SCAN's own band edge, so such a state could pin the Fermi level sooner. A hole or an electron in a wide orbital that is made of a band's own states is taken to move with that band's edge from r²SCAN to HSE06. The formation energies above include that change, which is 0.26 eV for the P₂Se₆ vacancy (3+, spin 1/2), 0.33 eV for interstitial Se (3+, spin 1/2), 0.33 eV for Se on P (2+, spin 1/2) and 0.33 eV for the Ba vacancy (−, spin 1/2).", "The remaining notes are on the crystal's structure and ground state.", "Learned potentials relaxed some other structures of this formula and put them higher, and DFT didn't calculate them, so one may still be lower."]}, "run_times": {"this_property": ["Our DFT code, r²SCAN single point, 2 runs (20 atoms): 11 s (24 k-points) and 58 s (72 k-points) on 4 vCPUs (Intel Xeon).", "Our DFT code, r²SCAN single point with band energies, 2 runs (20 atoms, 24 k-points): 19 s (bands at 65 k-points) and 27 s (bands at 55 k-points) on 16 vCPUs (AMD EPYC).", "Our DFT code, r²SCAN single point with band energies, 2 runs (20 atoms): 26 s (24 k-points, bands at 15 k-points) and 27 s (36 k-points, bands at 4 k-points) on 4 vCPUs.", "Our DFT code, HSE06 single point with band energies (20 atoms, 24 k-points, bands at 3 k-points): 3.5 min on 32 vCPUs (AMD EPYC).", "Our DFT code, r²SCAN DFPT Γ-point phonons, permittivity and Born charges with their ground state (20 atoms, 36 k-points, further k-points of its own for the field's response): 2.4 min on 16 vCPUs (AMD EPYC).", "pydefect, finite-size charge corrections, 263 runs: 1 to 6 s each on 4 vCPUs, summing to 9.8 min.", "Our DFT code, r²SCAN DFPT permittivity and Born charges with their ground state (20 atoms, 36 k-points, further k-points of its own for the field's response): 67 s on 16 vCPUs (AMD EPYC).", "Our DFT code, RPA@r²SCAN dielectric matrix at one q-point with its ground state (20 atoms, 2 k-points, 2,389 empty bands, 100 eV screening cutoff): 1.9 min on 16 vCPUs (AMD EPYC).", "Our DFT code, DD-RSH-CAM single point (20 atoms, 24 k-points): 2.8 min on 32 vCPUs (AMD EPYC).", "Our DFT code, DD-RSH-CAM's screened stand-in single point with band energies (20 atoms, 24 k-points, bands at 3 k-points): 3.9 min on 32 vCPUs (AMD EPYC).", "Its runs, timed or not, include those on the perfect crystal, and any on an element, but not those behind its hull of competing phases."]}}